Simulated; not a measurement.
{"formula": "BaInAlF6", "space_group": "P3m1", "property": "elastic stiffness", "method": {"name": "r²SCAN, from the stresses under strains of about 1% with the atoms relaxed, at 0 K", "program": "dft", "known_error": "In our tests of r²SCAN on semiconductors and insulators without moments, the bulk modulus was typically 6% from the measured one (167 crystals), and the shear modulus 4%, mostly too high (57)."}, "notes": ["The constants are the independent ones, in Voigt's notation, with x along a and y in the plane of a and b.", "The first three moduli are a polycrystal's, as Hill's means of Reuss's and Voigt's bounds, and they give the sound speeds and the Debye temperature. The hydrostatic bulk modulus is a single crystal's, in the limit of zero pressure. The minimum conductivity is Cahill's estimate of what vibrations alone would carry in the same solid fully disordered, at high temperature, and isn't the crystal's.", "An elastically stable crystal can still have unstable vibrations.", "The remaining notes are on the crystal's structure and ground state.", "The gap of a halide in r²SCAN is typically 25 to 35% too narrow, by our tests."], "values": {"bulk_modulus_GPa": 48.6, "shear_modulus_GPa": 19.5, "young_modulus_GPa": 51.7, "poisson_ratio": 0.32, "elastically_stable": true, "elastic_constants_GPa": {"C11": 90.4, "C12": 52.1, "C13": 30.3, "C33": 55.7, "C44": 19.4, "C14": -1.6}, "density_g_per_cm3": 5.0, "hydrostatic_bulk_modulus_GPa": 45.9, "bulk_modulus_bounds_GPa": [45.9, 51.3], "shear_modulus_bounds_GPa": [19.2, 19.9], "universal_anisotropy_index": 0.28, "bulk_over_shear_modulus": 2.49, "young_moduli_along_x_y_z_GPa": [56.5, 56.5, 42.8], "linear_compressibilities_along_x_y_z_per_TPa": [4.16, 4.16, 13.4], "longitudinal_sound_speed_km_per_s": 3.86, "transverse_sound_speed_km_per_s": 1.98, "mean_sound_speed_km_per_s": 2.21, "debye_temperature_K": 270, "minimum_lattice_thermal_conductivity_W_per_m_K": 0.73}, "structure": {"cell": {"a": 5.639, "c": 4.739}, "sites": [["Ba", "1a", 0, 0, 0], ["In", "1b", "1/3", "2/3", 0.4555], ["Al", "1c", "2/3", "1/3", 0.6624], ["F", "3d", 0.514, 0.486, 0.8815], ["F", "3d", 0.8236, 0.1764, 0.4579]], "relaxed_in": "r²SCAN", "starting_structure": "a calculated one from the Alexandria database"}, "ground_state": {"method": "r²SCAN", "program": "dft", "energy_above_hull_meV_per_atom": 50, "magnetic_order": "none"}, "run_times": {"this_property": ["r²SCAN relaxation in a fixed cell for the elastic constants, 4 runs (9 atoms, 150 k-points, 5 steps): 21 to 29 s each on 16 vCPUs (Intel Xeon), summing to 94 s.", "r²SCAN relaxation in a fixed cell for the elastic constants (9 atoms, 150 k-points, 3 steps): 16 s on 4 vCPUs (Intel Xeon).", "Together these used 26 vCPU-minutes."]}}